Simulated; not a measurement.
{"formula": "GeSi2As3", "space_group": "C2/m", "property": "band gap under pressure", "method": {"name": "r²SCAN+rVV10, from cells of slightly less and more volume with the shape and atoms relaxed, at 0 K", "program": "dft", "known_error": "In our tests of r²SCAN on nine mostly stiff crystals without moments, the gap's dE/d ln V was on average 1.0 eV from the measured one and its dE/dP 7 meV per GPa, though a soft crystal's error per GPa can be many times that."}, "notes": ["Its molecules, chains or layers are only weakly bound to one another, so the modulus, and any slope per GPa, is rough."], "caution": "The crystal's structure or ground state is in some doubt; see the notes after the results.", "structure": {"cell": {"a": 16.132, "b": 3.707, "c": 9.63, "beta": 105.05}, "sites": [["Ge", "4i", 0.0682, 0, 0.0923], ["Si", "4i", 0.262, 0, 0.7066], ["Si", "4i", 0.3683, 0, 0.582], ["As", "4i", 0.0388, 0, 0.3325], ["As", "4i", 0.3344, 0, 0.3269], ["As", "4i", 0.3426, 0, 0.9507]], "relaxed_in": "r²SCAN+rVV10", "starting_structure": "a calculated one from the Open Quantum Materials Database"}, "values": {"gap_slope_with_pressure_meV_per_GPa": -183, "gap_slope_with_log_volume_eV": 4.13, "least_direct_gap_slope_with_log_volume_eV": 4.44, "hydrostatic_bulk_modulus_GPa": 22.6}, "ground_state": {"method": "r²SCAN+rVV10", "program": "dft", "energy_above_hull_meV_per_atom": 0, "band_gap_eV": 0.9, "magnetic_order": "none"}, "notes_on_the_results": {"notes": ["With 2% less and more volume (steps of 0.02 in ln V), and the shape and atoms relaxed, the pressure changes by +0.50 and −0.40 GPa, which is a bulk modulus of 22.6 GPa. Each 1% of volume changes a by 0.70%, b by 0.05% and c by 0.47%, and the angles too.", "The r²SCAN+rVV10 gap changes by −82 meV when squeezed and by +83 meV when stretched, so dE/d ln V is 4.13 eV and dE/dP is −182.6 meV per GPa.", "The least direct gap changes by −90 meV when squeezed and by +88 meV when stretched, so its dE/d ln V is 4.44 eV and its dE/dP is −196.4 meV per GPa.", "The remaining notes are on the crystal's structure and ground state.", "At its size, the gap in r²SCAN+rVV10 is typically 20 to 40% too narrow, by our tests, and can be under half the real one."]}, "run_times": {"this_property": ["r²SCAN+rVV10 relaxation in a fixed cell, 9 runs (12 atoms, 144 k-points): from 8 s (3 steps) to 26 s (5 steps) on 16 vCPUs (AMD EPYC), summing to 2.6 min.", "r²SCAN+rVV10 single point with band energies, 3 runs (12 atoms): from 5 s (36 k-points, bands at 39 k-points) to 9 s (36 k-points, bands at 62 k-points) on 16 vCPUs (AMD EPYC), summing to 21 s.", "Together these used 47 vCPU-minutes."]}}